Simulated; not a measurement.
{"formula": "VNiRuGa", "space_group": "F-43m", "property": "Bader charges", "method": {"name": "r²SCAN, with Bader's analysis of the density", "program": "our DFT code", "known_error": "In our tests on over 100 crystals, our DFT code's and VASP's mean charges of an element differed by 0.01 e in the median, and by about 0.3 e at most, in perchlorates, where our DFT code's match a calculation with all the electrons."}, "notes": ["A Bader charge is not an oxidation state: in a salt it's usually smaller, and in an alloy it also counts how the atoms share the space.", "Our own script averages the atoms' charges, and gives any maximum of the density on a bond between two like atoms of a non-metal or metalloid to those atoms.", "Electrons between the atoms, as in an electride, count as an atom's unless the density has a maximum there.", "The remaining notes are on the crystal's structure and ground state.", "r²SCAN can give a metal moments that are too large, or that the real one lacks, and can choose the wrong order."], "structure": {"cell": {"a": 5.898}, "sites": [["V", "4a", 0, 0, 0], ["Ni", "4c", 0.25, 0.25, 0.25], ["Ru", "4d", 0.75, 0.75, 0.75], ["Ga", "4b", 0.5, 0.5, 0.5]], "relaxed_in": "r²SCAN", "starting_structure": "a calculated one from the Open Quantum Materials Database"}, "values": {"mean_charges_e": {"V": 1.11, "Ni": -0.33, "Ru": -1.03, "Ga": 0.24}, "mean_basin_volumes_Å3": {"V": 9.6, "Ni": 12.3, "Ru": 17.5, "Ga": 11.9}}, "ground_state": {"method": "r²SCAN", "program": "our DFT code", "energy_above_hull_meV_per_atom": 52, "magnetic_order": "ferromagnetic"}, "run_times": {"this_property": ["Our DFT code, r²SCAN single point with Bader charges (4 atoms, 16×16×16 k-mesh, spin-polarised): 94 s on 4 vCPUs (Intel Xeon)."]}}